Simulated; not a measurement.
{"formula": "Eu(SO4)(OH)", "space_group": "P2_1/c", "property": "magnetic ordering temperature, exchange couplings and magnons", "method": {"name": "r²SCAN+U (U = 5.4 eV on Eu) linear response, with a classical Monte Carlo", "program": "The DFT code and UppASD 6.0.2", "known_error": "Our tests had too few crystals with such spins to give its error."}, "notes": ["These values belong to the calculated collinear order, which may well not be the real one, and another order would have others.", "The spins are turned slightly, with all the electrons free to relax, and the energy is mapped on E = −Σ J e·e over pairs of unit vectors, so a positive J favours parallel spins.", "The response is on a k-mesh of 72 points, with 332 empty bands and a smearing of 0.05 eV.", "The Curie–Weiss temperature is much rougher than an ordering temperature, and can have the wrong sign where couplings compete.", "With the same couplings, quantum spins S would have mean-field and Curie–Weiss temperatures (S + 1)/S times as large as these classical ones.", "The model leaves out the spins' dipolar energy, which matters where they order at a few kelvin.", "With a U the couplings and magnons may still be too strong. Classical spins order too low, which can hide that in the temperature.", "The remaining notes are on the crystal's structure and ground state.", "r²SCAN puts Eu's filled 4f levels too high, which narrows the gap of a compound of divalent Eu or closes it, and its volume can be 5% too small. It also binds trivalent Eu too weakly, by about 0.6 eV for each Eu atom beyond its usual error, in our test against measurement.", "Beside the open 4f shell of trivalent Ce, Eu or Yb, the gap in r²SCAN usually opens at the 4f levels, and was 4 to 8 times too narrow in our tests on five oxides.", "r²SCAN can choose the wrong magnetic order, or give one to a crystal that really has none."], "caution": "Some of these results are doubtful; see the notes after them.", "structure": {"cell": {"a": 4.456, "b": 12.336, "c": 6.984, "beta": 111.12}, "sites": [["Eu", "4e", 0.1614, 0.063, 0.3015], ["H", "4e", 0.2064, 0.6533, -0.028], ["S", "4e", 0.4104, 0.1466, 0.892], ["O", "4e", 0.1969, 0.0692, 0.9506], ["O", "4e", 0.2377, 0.2493, 0.8268], ["O", "4e", 0.2287, 0.5829, 0.0379], ["O", "4e", 0.297, 0.6649, 0.4295], ["O", "4e", 0.4802, 0.0984, 0.7196]], "relaxed_in": "r²SCAN", "starting_structure": "a measured one from the Crystallography Open Database"}, "values": {"curie_temperature_K": null}, "ground_state": {"method": "r²SCAN", "program": "dft", "energy_above_hull_meV_per_atom": 0, "magnetic_order": "ferromagnetic", "kind_of_order_is_decided_in_this_method": false}, "notes_on_the_results": {"notes": ["None of the figures below is given as a value, since its Eu has the moment of the trivalent ion, whose real orbital moment cancels its spin, so that the real crystal may lack the model's spins on Eu.", "In this calculation it is an insulator. Its spins are Eu 6.00 μB, with what they induce around them.", "The chief couplings in meV, each with the first atom's number of such neighbours: Eu–Eu +0.33 (1 at 3.63 Å), +0.01 (1 at 3.88 Å), +0.04 (1 at 4.23 Å), −0.06 (2 at 4.46 Å).", "All of one atom's couplings add up to: Eu +0.29 meV. The model fades them out between 7 and 14 Å, and each sum is of the faded ones, though the chief couplings are given whole.", "Cooled in UppASD, the model ends in a spiral or canted state, 0.10 meV per spin below this order. That gain is 39.5% of the cooled state's energy. In that state the Eu–Eu pairs at 3.88 Å that are parallel in this order have a mean cosine of −1.00, and the Eu–Eu pairs at 4.46 Å that are parallel in this order have a mean cosine of −1.00.", "In a classical Monte Carlo (UppASD) the cooled state orders at 0.44 K, against 1.9 K in mean field. That state isn't the collinear order that was calculated. Couplings from small turns may not hold so far from the calculated order, so they suggest only that turning some spins would lower it. In one direction its order has next to no stiffness, since its layers or chains are hardly coupled or since couplings cancel, and a lone layer or chain of such spins never quite orders. So the Monte Carlo's figure is only an estimate: the temperature at which the order spreads across the finite sample that was simulated, or across one of its layers. Whether and where the real crystal orders would depend on its anisotropy and on quantum fluctuations, which are left out. The Curie–Weiss temperature is +1.1 K.", "In our tests this response put near neighbours' couplings up to about 4 meV too far in favour of the order that it started from. With couplings as weak as these, that can decide whether the order is stable, and raise its temperature and its magnons' energies and speeds.", "The remaining notes are on the crystal's structure and ground state.", "Its Eu has a moment of about 6 μB, which marks it as trivalent, or nearly so. The real trivalent ion has no moment in its ground state, since its orbital moment, which is left out here, cancels its spin. r²SCAN also puts its one empty majority-spin 4f level at or just above the Fermi level, which closes any real gap or makes it far too narrow.", "The magnetic order is undecided, since the lowest states are too close to rank with confidence."]}, "run_times": {"this_property": ["r²SCAN+U single point (32 atoms, 48 k-points, spin-polarised, light settings): 13 s on 16 vCPUs (AMD EPYC).", "r²SCAN+U single point with exchange couplings (32 atoms, 72 k-points, spin-polarised): 15 min on 16 vCPUs (AMD EPYC).", "UppASD, classical Heisenberg Monte Carlo temperature scan with the model's ground state (4 spins and 256 couplings per cell, supercells of some thousands of spins): 50 s on 16 vCPUs (AMD EPYC).", "Together these used 4.2 vCPU-hours."]}}